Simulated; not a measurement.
{"film": "Rh", "face": "Rh(100)", "precursor": "Rh(C2H4)2(acac)", "co_reactants": ["HCOOH"], "abbreviations": {"Hacac": "acetylacetone (enol), C5H8O2", "acac": "acetylacetonate, C5H7O2"}, "about": "A calculated cycle of thermal atomic layer deposition (ALD), in growth on one face of the film itself, so it says nothing of nucleation on another material. Its values are calculated, and use a measurement only where they say so. The precursor and the process may never have been tried, and volatility wasn't calculated. * marks an adsorbed species, (g) a gas and (s) a solid. Formulas show which atoms are joined, and no multiple bonds.", "caveat": "In rev-vdW-DF2's tests of this slab with Cl, CO and an adatom, a finer k-mesh than the energies' moved an energy of adsorption by up to 0.01 eV (0.6%), a wider cell (where the site was the same) by 0.007 eV (0.4%), and more held layers by 0.02 eV (1.1%), where the percentages are of those energies' mean size.", "series": ["Thermal ALD on Rh(100) with HCOOH, in which the metal's precursor changes", "Thermal ALD on Rh(100) from Rh(C2H4)2(acac), in which the co-reactant changes", "Thermal ALD from Rh(C2H4)2(acac) and HCOOH, in which the film or its face changes"], "conditions": "Rh(C2H4)2(acac) at 10 Pa for 2 s, then HCOOH at 100 Pa for 10 s, each followed by 5 s in vacuum.", "method": {"slab": "The slab was cut from the crystal at rev-vdW-DF2's lattice (a = 3.811 Å), and is 7.6 Å thick, with its lowest 60% of atoms held. In rev-vdW-DF2 its surface energy is 14% above that of the lowest face that was tried, (111).", "dft": "Plane-wave PAW DFT in our DFT code. Each adsorbed fragment and each step was calculated alone on a slab about 11 to 14 Å wide. Learned potentials proposed poses and paths, and rev-vdW-DF2 gave the structures and the adsorbates' harmonic vibrations. r²SCAN+rVV10, optB88-vdW and RPBE are single points on those. optB88-vdW is close kin to rev-vdW-DF2, so their agreement shows little. RPBE has no dispersion, and can leave a molecule unbound on those structures, which acts as a false barrier to its landing, so its kinetics means little for bulky precursors.", "network": "The steps were listed by rule: the loss of each ligand, the scissions of small fragments, chosen transfers of H and of ligands, and the ways to volatile products. A step outside that list may be faster. A metal complex or silane that any of our cycles doses is taken only in the pose in which it lands, even where a step makes it on the face. Some have a form that is lower by 0.2 to about 2 eV, so such a step can be far too slow. A larger ligand breaks down only by the one or two routes that a rough search with the learned potential PET-MAD found easiest, and takes H in one order. That choice matters: for one Ru precursor, adding other cycles' carbon fragments cut the growth 7 to 600 times, and the precursor's own deposition thousands of times.", "rates": "Harmonic transition-state theory, on the adsorbates' own modes less a saddle's lowest, with those under 50 cm⁻¹ raised to that, and ideal gases with their full entropy. There's no tunnelling, and equivalent paths count once. Diffusion and a molecule's landing in its adsorbed state are assumed to have no barrier. An atom joins or leaves a solid, with no barrier, as a bare adatom. On a flat face a lone one usually lies well above the solid, so the last ligand may leave more easily at a real step or island. A metal atom can also do so with one of the face's O, as at a kink, and in a further run with one halogen. Either can give etching, which may or may not be real. Where DFT's layers of a compound film's own elements, or of Al or Zn, gather into islands, atoms also pass straight between those and the solids, which can speed etching as well as growth, though a step's values are a lone adatom's. Other atoms first have to leave theirs.", "simulation": "Our own mean-field rate equations, with 15 sites a nm² and nothing fitted to measurements, ran from the clean face for up to 100 cycles. Residues can go on building up for thousands, so even a growth that isn't marked as still changing may later fall, or stop. By-products never return, one with a metal, Si or B but no C or H leaves no faster than its vapour pressure in that functional allows (where it isn't also a reactant, and the calculated solids and 100 Pa of O2 can make it up; RPBE's is often many powers of ten above the others', and can give false etching), and the face keeps its structure. In a cycle, residues stay on top and block the face, and a solid that their chemical potentials favour is only noted. The precursor was also run by itself, on the steps that all its cycles on this face share, and once more with its metal's carbides, nitrides, oxides and phosphides free to grow and one atomic layer of the film within reach. Any carbon of its own can also become graphite, with no barrier, in a third such run, and in no other. In those three its own O, and its N except on a nitride, are crowded as its other fragments are. No other solid has a surface of its own, so the model can miss the growth of an oxide that ends a real window. The cycles ended sooner only where they repeated exactly, or were very slow to integrate. Any others are marked as still changing if their deposit varied by over 5% plus 0.005 atoms a nm² in the last 30, unless they swing. A swing's mean can depend on the time steps. Bare foreign adatoms that are under 1e-20 a site name no solid, unless the face also holds islands of them, or bare carbon chains.", "crowding": "A fragment's binding weakens as in DFT's layers of it, or of one with the same two or more atoms other than H, and steeply beyond the densest, which a small cell can make too sharp for a large ligand. Any other, and NH3, is raised by the layer's spreading pressure times its van der Waals footprint, and if it's volatile by at most its binding. Any attraction in DFT's layers is left out, unless single atoms gather into islands. A gas with a calculated vapour pressure counts as volatile above 1e-4 Pa, a sharp switch that can itself start or stop the growth. Only this cycle's own layers lend their curves, so another cycle on this face may crowd the same fragment differently. A molecule that may lie on top of the layer takes almost no room, so one that evaporates slowly can pile up past a layer. A metal complex's saddle is raised as its reactants are, and any other by the mean of its two sides. There are no hydrogen bonds between unlike species, so NH3 and H2O are hindered too much. In 5678 of our rev-vdW-DF2 calculations of a fragment or a saddle in a layer of another, made after this rule was chosen, the mean rise was 0.52 eV, and 0.80 eV by this rule, whose mean error was 0.50 eV (77% of the rises' mean size). 40% of those layers were of O, CO, Cl or F, and 75% on pure metals. A full layer can jam, since a step's products need their whole size in it, which can give a false lack of growth. Growth can be very sensitive to those sizes: making one residue 7% smaller cut one cycle's a hundredfold, and giving fragments that differ only in H their own sizes, in place of one, moved some onsets by over 200 K, in several functionals alike. The model also assumes that H crowds only H, that bare metal atoms crowd only each other, that a co-reactant's own O, N, halogen, Si, B, Al or Zn species crowd only each other (but for O beside a halide or oxide precursor), and that all the rest crowd each other. In DFT's layers those groups do crowd each other. The assumption stands in for a real layer's defects and for reactions on top of it, so the groups' amounts can add up to more than a real face holds. One further run has a single group. Where a layer was calculated in two cells, and its lone fragment binds more strongly in the wider one than in the narrower, that gain is left out, as is any smaller repulsion."}, "checks_against_measurements": ["This model missed our pass mark against published processes (70% of each outcome right, and temperatures within 50 K, better than guessing their median and 75% in order). So did an earlier version, whose cases guided its changes. It ran at its own doses, on flat faces, and is fitted to no case, but wasn't built blind to any. Growth counted, self-limited or not, at any temperature that the paper tried, unless one foreign solid stayed favoured. The figures are rev-vdW-DF2's. Its new cases are too few for a pass. Of 6 processes that grew the metal, it grew it in 3, but all of those are just old cases with one more dose. In 6 that grew an oxide or a nitride, it grew no metal, but nothing else either. For 7 precursors, its temperatures of decomposition were a mean 219 K from the published ones (42% of the absolute temperature; +162 K with its sign), or 120 K (23%; +40 K) if their carbon can become graphite, against 85 K for guessing their median. Many of the published ones are only upper bounds, and one is disputed. On the old cases, which are no test of the changes, it grew the metal in 19 of the 24 that did (RPBE in 4, and rev-vdW-DF2 in 2 if every adsorbate crowds every other), and wrongly in 3 of the 11 that didn't. It was off by 78 K (16%; +58 K) in 18 lowest reported temperatures of growth, against 47 K for guessing, and by 267 K (50%; +255 K) in 8 of decomposition, or 126 K (24%; +37 K) with graphite, against 86 K. Temperatures outside 50 to 650 °C count as those ends, and without graphite 9 of the 15 precursors didn't decompose below 650 °C. Most of the processes that grew the metal burn the ligands of Ru, Rh or Ir, and none confirms the model's growth from a chloride, or of a silicide or an aluminide.", "The model also missed our pass mark on published processes for Co, Cu, Ni, Pt, W and four nitrides, with no silicide or aluminide among them. They were listed beforehand, but the model was then changed after runs on closely related cycles, and a few weren't calculated. In rev-vdW-DF2 it grew the metal in 13 of 15 that did (7 if every adsorbate crowds every other, and 4 in RPBE), though two of those were only a Cu precursor's own decomposition. The count stayed at 13 until more of nitrogen's steps were added, which made it 14, but that came after these results had been seen, so the gain is no test. It grew the metal in just 2 of 12 more that had been set aside as poorer tests. It grew a conducting nitride in 2 of 10 that did, and only from 450 °C. Of 28 that gave an oxide, another nitride or nothing, it wrongly grew the conductor in 11 (4 with that crowding), and nothing in 14. With O₂ or O₃ as the only co-reactant, all 12 processes of Co, Cu, Ni and W really gave oxides, but it gave the metal in 7. It was off by a mean 122 K (23% of the absolute temperature; +89 K with its sign) in 11 lowest reported temperatures of growth, most of all on the nitrides, against 79 K for guessing their median. In 11 temperatures of decomposition, many only bounds and none on Cu or Ni, it was off by 264 K (51%; +264 K), or 135 K (26%; +84 K) with graphite, against 66 K. Those figures count as 650 °C the 2 that didn't grow below that, and the 7 that didn't decompose (1 with graphite).", "Against the tabulated enthalpies of 26 whole reactions of 12 precursors (halides, carbonyls and RuO₄), for each molecule of precursor, the mean absolute error was 1.57 eV (47% of the mean size) in rev-vdW-DF2, 1.59 (47%) in r²SCAN+rVV10, 1.94 (57%) in optB88-vdW and 1.76 (52%) in RPBE. Every one was too far uphill in every method, so the methods' spread doesn't show this error. VASP repeated three of them in all but RPBE, and was a further 0.05 to 0.36 eV uphill (2% to 13% of the error). In rev-vdW-DF2, 93 differences between them of over 0.3 eV (5.1 on average) were 15% off, and 95% had the right sign. So rev-vdW-DF2 missed our pass mark (0.5 eV and 15%). For 3 that burn two precursors' ligands, the mean absolute error was 5.53 eV (8.9% of the mean size) in rev-vdW-DF2, 4.46 (7.1%) in r²SCAN+rVV10, 5.67 (9.1%) in optB88-vdW and 4.88 (7.8%) in RPBE. So rev-vdW-DF2 missed our pass mark (the same).", "Against 15 barriers of small molecules on Ru, Rh, Ir and NiAl, derived from measurements (three are those of functionals that match molecular beams, one of them RPBE), the mean absolute error was 0.41 eV (46% of the mean size) in rev-vdW-DF2, 0.50 (55%) in r²SCAN+rVV10, 0.35 (39%) in optB88-vdW and 0.16 (18%) in RPBE. On average rev-vdW-DF2 put the 7 from the gas 0.56 eV (77%) too low, the 5 splittings on the surface 0.29 eV (31%) too low and the 3 recombinations 0.28 eV (22%) too high. In rev-vdW-DF2, 29 differences between them of over 0.2 eV (0.87 on average) were 58% off, and 86% had the right sign. So rev-vdW-DF2 missed our pass mark (0.2 eV and 25%, with differences under 50% off and 85% right in sign). RPBE met it. Trends between faces are barely tested. No measured case had a halogen, a precursor or a large ligand, or was on Mo or a silicide.", "Against 9 binding energies of H, O and small molecules on Ru, Rh and Ir, derived from measurements, the mean absolute error was 0.33 eV (29% of the mean size) in rev-vdW-DF2, 0.49 (43%) in r²SCAN+rVV10, 0.33 (29%) in optB88-vdW and 0.29 (25%) in RPBE. In rev-vdW-DF2, all of them were too strong. RPBE's error is mostly that of NH₃ and two alkanes, which it binds too weakly or not at all. In rev-vdW-DF2, 7 differences between them of over 0.2 eV (0.61 on average) were 25% off, and 100% had the right sign. So rev-vdW-DF2 missed our pass mark (0.2 eV and 25%, with differences under 50% off and 85% right in sign). Trends between faces are barely tested. No measured case had a halogen, a precursor or a large ligand, or was on Mo or a compound."], "this_network": {"fragments": 56, "steps": {"with a saddle": 88, "with no saddle on their lowest proposed path": 1}, "layers": 13}, "how_steps_are_given": "Each functional's list is the reaction energy and the barrier (electronic, in eV), and log10 of the rate constant per second at 200, 300 and 400 °C. All are for the bare face, and count from reactants that lie apart, so crowding changes them. A rate is the constant times each reactant's coverage, and a landing's is for one site at its dose's pressure. The bonds and the prefactor are rev-vdW-DF2's, and the prefactor goes with the electronic barrier at 300 °C. The lists of fastest steps rank only scissions, chosen transfers and desorption, and not additions or most other reverse steps, which may be faster.", "cycle": {"simulation": "rev-vdW-DF2's at 400 °C", "outcome": "self-limited growth", "its last cycle's balance for each Rh atom, to two figures, without traces but with side reactions, which an endless supply of gas can make huge": "Rh(C2H4)2(acac)(g) + 560000 HCOOH(g) → Rh(s) + 0.37 C2H4(g) + 550000 CO2(g) + 10000 CO(g) + 550000 H2(g) + 10000 H2O(g)", "route": "One closed route along that cycle's net flows, for one unit of Rh. Others run beside it, so its net reaction needn't be the balance.", "net": {"reaction": "Rh(C2H4)2(acac)(g) + 7 HCOOH(g) → Rh(s) + 16 CO(g) + 29/2 H2(g)", "electronic energy, and free energy at 200, 300 and 400 °C with each gas at 1 bar, in eV": {"rev-vdW-DF2": [20.16, 1.69, -1.38, -4.48], "r²SCAN+rVV10": [22.21, 3.74, 0.66, -2.43], "optB88-vdW": [18.93, 0.46, -2.62, -5.71], "RPBE": [17.27, -1.2, -4.28, -7.37]}, "agreement": "The functionals disagree on the sign at 300 °C, where they differ by up to 4.94 eV, or 221% of its mean size.", "by_other_methods": {"about": "Enthalpy at 298 K, partly from measurement. The gases and the solid's free atoms are in each method, in Gaussians, with rev-vdW-DF2's vibrations. The atoms condense by their elements' measured enthalpies of sublimation (CRC Handbook, 2000), and a compound forms from its elements in rev-vdW-DF2. It has no spin–orbit coupling, whose lowering of a heavy atom would put deposition further downhill. No rate or simulation uses it. Against the tabulated enthalpies of 12 reductions of gaseous halides and oxides by H₂, the mean absolute error was 0.46 eV (20% of the mean size) in ωB97M-V, 0.55 (23%) in ωB97M(2) and 0.35 (15%) in CCSD(T). So ωB97M-V missed our pass mark (0.5 eV and 15%). On the 26 reactions by which the slabs' methods were checked, the mean absolute error was 0.72 eV (21% of the mean size) in ωB97M-V, 0.85 (25%) in ωB97M(2) and 0.32 (9.4%) in CCSD(T). On the 3 that burn ligands, the mean absolute error was 1.68 eV (2.7% of the mean size) in ωB97M-V, 1.68 (2.7%) in ωB97M(2) and 0.32 (2.1%) in CCSD(T) (on the 1 that gave a value). No scored case had Rh or Ir.", "enthalpy_at_25_°C_eV": {"CCSD(T)": 11.37, "ωB97M-V": 12.29, "ωB97M(2)": 12.17}}}, "doses": [{"dose": "Rh(C2H4)2(acac)", "sum": "Rh(C2H4)2(acac)(g) → Rh(s) + 2 CO(g) + 15/2 H2(g) + 7 C*", "steps": [{"step": "Rh(C2H4)2(acac)(g) → Rh(C2H4)2(acac)*", "rev-vdW-DF2": [-3.04, 0.0, 3.7, 3.7, 3.6], "r²SCAN+rVV10": [-3.74, 0.0, 3.7, 3.7, 3.6], "optB88-vdW": [-2.97, 0.0, 3.7, 3.7, 3.6], "RPBE": [-0.08, 0.0, -2.0, -2.2, -2.3]}, {"step": "Rh(C2H4)2(acac)* → Rh(C2H4)(acac)* + C2H4*", "note": "Its top is the highest of several saddles.", "rev-vdW-DF2": [-0.91, 0.12, 11.8, 12.0, 12.2], "r²SCAN+rVV10": [-0.93, 0.16, 11.4, 11.7, 11.9], "optB88-vdW": [-0.92, 0.1, 12.0, 12.2, 12.4], "RPBE": [-1.07, 0.14, 11.7, 11.9, 12.1], "bonds_at_the_saddle": "Rh–C 2.13 Å", "log10_prefactor": 13.1}, {"step": "Rh(C2H4)(acac)* → Rh(C2H4)* + acac*", "rev-vdW-DF2": [0.17, 0.47, 8.1, 9.0, 9.6], "r²SCAN+rVV10": [0.22, 0.44, 8.4, 9.2, 9.8], "optB88-vdW": [0.16, 0.46, 8.3, 9.1, 9.7], "RPBE": [-0.02, 0.5, 7.7, 8.7, 9.3], "bonds_at_the_saddle": "Rh–O 2.85 Å", "log10_prefactor": 13.1}, {"step": "acac* → CH3C(O)CHC(CH2)O* + H*", "rev-vdW-DF2": [-0.43, 0.29, 10.1, 10.4, 10.6], "r²SCAN+rVV10": [-0.61, 0.18, 11.2, 11.3, 11.4], "optB88-vdW": [-0.36, 0.39, 9.0, 9.5, 9.8], "RPBE": [-0.03, 0.65, 6.2, 7.2, 7.9], "bonds_at_the_saddle": "C–H 1.43 Å", "log10_prefactor": 12.9}, {"step": "CH3C(O)CHC(CH2)O* → CH2C(O)CHC(CH2)O* + H*", "rev-vdW-DF2": [-0.44, 0.26, 11.3, 11.6, 11.8], "r²SCAN+rVV10": [-0.57, 0.2, 12.0, 12.2, 12.3], "optB88-vdW": [-0.39, 0.34, 10.5, 10.9, 11.2], "RPBE": [-0.29, 0.38, 10.1, 10.6, 10.9], "bonds_at_the_saddle": "C–H 1.41 Å", "log10_prefactor": 13.9}, {"step": "CH2C(O)CHC(CH2)O* → CH2C(O)CHC(CH)O* + H*", "rev-vdW-DF2": [0.24, 0.77, 6.3, 7.6, 8.4], "r²SCAN+rVV10": [0.24, 0.81, 6.0, 7.2, 8.1], "optB88-vdW": [0.32, 0.86, 5.4, 6.8, 7.8], "RPBE": [0.25, 0.78, 6.3, 7.5, 8.4], "bonds_at_the_saddle": "C–H 1.61 Å", "log10_prefactor": 14.3}, {"step": "CH2C(O)CHC(CH)O* → CH2C(O)CHC(C)O* + H*", "rev-vdW-DF2": [-0.04, 0.64, 8.2, 9.2, 9.9], "r²SCAN+rVV10": [-0.04, 0.69, 7.6, 8.7, 9.5], "optB88-vdW": [0.03, 0.71, 7.4, 8.6, 9.4], "RPBE": [-0.2, 0.48, 9.8, 10.6, 11.1], "bonds_at_the_saddle": "C–H 1.42 Å", "log10_prefactor": 14.8}, {"step": "CH2C(O)CHC(C)O* → CH2C(O)CHCO* + C*", "rev-vdW-DF2": [-1.03, 0.89, 4.2, 5.8, 6.9], "r²SCAN+rVV10": [-1.3, 0.89, 4.2, 5.8, 6.9], "optB88-vdW": [-0.93, 0.95, 3.6, 5.3, 6.5], "RPBE": [-0.67, 1.0, 3.0, 4.8, 6.1], "bonds_at_the_saddle": "C–C 1.82 Å", "log10_prefactor": 13.6}, {"step": "CH2C(O)CHCO* → CHC(O)CHCO* + H*", "rev-vdW-DF2": [0.38, 0.96, 4.5, 6.1, 7.2], "r²SCAN+rVV10": [0.39, 1.02, 3.9, 5.6, 6.7], "optB88-vdW": [0.45, 1.05, 3.6, 5.3, 6.5], "RPBE": [0.35, 0.94, 4.8, 6.3, 7.3], "bonds_at_the_saddle": "C–H 1.59 Å", "log10_prefactor": 14.5}, {"step": "CHC(O)CHCO* → CC(O)CHCO* + H*", "rev-vdW-DF2": [0.04, 0.68, 7.7, 8.8, 9.6], "r²SCAN+rVV10": [0.02, 0.72, 7.3, 8.5, 9.3], "optB88-vdW": [0.1, 0.74, 7.0, 8.3, 9.1], "RPBE": [-0.12, 0.53, 9.3, 10.1, 10.7], "bonds_at_the_saddle": "C–H 1.46 Å", "log10_prefactor": 14.8}, {"step": "CC(O)CHCO* → OCCHCO* + C*", "rev-vdW-DF2": [-0.56, 0.8, 5.5, 7.0, 8.0], "r²SCAN+rVV10": [-0.67, 0.82, 5.3, 6.8, 7.9], "optB88-vdW": [-0.52, 0.84, 5.2, 6.7, 7.8], "RPBE": [-0.46, 0.9, 4.5, 6.1, 7.3], "bonds_at_the_saddle": "C–C 2.14 Å", "log10_prefactor": 14.0}, {"step": "OCCHCO* → CHCO* + CO*", "rev-vdW-DF2": [-0.97, 0.23, 11.4, 11.8, 12.1], "r²SCAN+rVV10": [-0.96, 0.31, 10.6, 11.2, 11.5], "optB88-vdW": [-0.96, 0.26, 11.1, 11.6, 11.9], "RPBE": [-1.18, 0.07, 13.0, 13.1, 13.1], "bonds_at_the_saddle": "C–C 1.78 Å", "log10_prefactor": 13.9}, {"step": "Rh(C2H4)* → Rh* + C2H4*", "rev-vdW-DF2": [0.1, 8.7, 9.4, 9.8], "r²SCAN+rVV10": [0.07, 0.32, 9.3, 9.8, 10.2], "optB88-vdW": [0.1, 0.38, 8.6, 9.3, 9.7], "RPBE": [0.33, 0.65, 5.8, 6.9, 7.7], "bonds_at_the_saddle": "Rh–C 3.19 Å", "log10_prefactor": 12.6}, {"step": "C2H4* → CH2CH* + H*", "times": "2", "rev-vdW-DF2": [-0.2, 0.38, 10.0, 10.4, 10.7], "r²SCAN+rVV10": [-0.32, 0.3, 10.9, 11.2, 11.4], "optB88-vdW": [-0.06, 0.52, 8.5, 9.2, 9.7], "RPBE": [0.02, 0.57, 8.0, 8.8, 9.3], "bonds_at_the_saddle": "C–H 1.56 Å", "log10_prefactor": 13.8}, {"step": "CHCO* → CO* + CH*", "rev-vdW-DF2": [-1.21, 0.3, 10.0, 10.5, 10.9], "r²SCAN+rVV10": [-1.34, 0.27, 10.3, 10.7, 11.1], "optB88-vdW": [-1.17, 0.36, 9.4, 10.0, 10.4], "RPBE": [-1.23, 0.3, 10.0, 10.5, 10.8], "bonds_at_the_saddle": "C–C 1.59 Å", "log10_prefactor": 13.1}, {"step": "CH2CH* → C2H2* + H*", "times": "2", "rev-vdW-DF2": [-0.6, 0.1, 12.7, 12.8, 12.9], "r²SCAN+rVV10": [-0.66, 0.09, 12.8, 12.9, 12.9], "optB88-vdW": [-0.59, 0.12, 12.4, 12.6, 12.7], "RPBE": [-0.56, 0.12, 12.5, 12.6, 12.7], "bonds_at_the_saddle": "C–H 1.51 Å", "log10_prefactor": 13.6}, {"step": "C2H2* → CHC* + H*", "times": "2", "rev-vdW-DF2": [0.09, 6.3, 7.5, 8.4], "r²SCAN+rVV10": [-0.01, 0.75, 6.7, 7.9, 8.7], "optB88-vdW": [0.17, 0.86, 5.4, 6.9, 7.9], "RPBE": [0.16, 0.84, 5.7, 7.1, 8.1], "bonds_at_the_saddle": "C–H 1.54 Å", "log10_prefactor": 14.5}, {"step": "CHC* → CH* + C*", "times": "2", "rev-vdW-DF2": [-0.84, 1.13, 1.2, 3.2, 4.6], "r²SCAN+rVV10": [-0.97, 1.11, 1.4, 3.4, 4.8], "optB88-vdW": [-0.72, 1.21, 0.3, 2.5, 4.0], "RPBE": [-0.74, 1.21, 0.4, 2.5, 4.1], "bonds_at_the_saddle": "C–C 1.92 Å", "log10_prefactor": 13.1}, {"step": "CO* → CO(g)", "times": "2", "rev-vdW-DF2": [2.12, 2.12, -6.1, -2.3, 0.3], "r²SCAN+rVV10": [2.33, 2.33, -8.4, -4.2, -1.3], "optB88-vdW": [2.06, 2.06, -5.5, -1.8, 0.7], "RPBE": [1.66, 1.66, -1.3, 1.7, 3.7], "log10_prefactor": 16.3}, {"step": "CH* → C* + H*", "times": "3", "rev-vdW-DF2": [-0.2, 0.64, 7.6, 8.6, 9.3], "r²SCAN+rVV10": [-0.31, 0.61, 8.0, 9.0, 9.6], "optB88-vdW": [-0.14, 0.74, 6.7, 7.8, 8.7], "RPBE": [-0.11, 0.73, 6.7, 7.9, 8.7], "bonds_at_the_saddle": "C–H 1.39 Å", "log10_prefactor": 14.3}, {"step": "2 H* → H2*, with no saddle by assumption", "times": "15/2", "note": "Many starts of H2* fell apart as they relaxed on the learned potential PET-MAD, so the simulation lets it split and rejoin with no saddle, beside any path that has one. DFT didn't test that.", "reaction_energy_eV": {"rev-vdW-DF2": 0.99, "r²SCAN+rVV10": 1.2, "optB88-vdW": 0.89, "RPBE": 0.8}}, {"step": "H2* → H2(g)", "times": "15/2", "rev-vdW-DF2": [0.05, 0.05, 11.3, 11.2, 11.2], "r²SCAN+rVV10": [0.08, 0.08, 11.0, 11.0, 11.0], "optB88-vdW": [0.07, 0.07, 11.1, 11.1, 11.1], "RPBE": [-0.05, 0.0, 12.4, 12.1, 11.9], "log10_prefactor": 11.7}, {"step": "Rh* → Rh(s)", "reaction_energy_eV": {"rev-vdW-DF2": -0.83, "r²SCAN+rVV10": -0.84, "optB88-vdW": -0.76, "RPBE": -0.67}}]}, {"dose": "HCOOH", "sum": "7 HCOOH(g) + 7 C* → 14 CO(g) + 7 H2(g)", "steps": [{"step": "HCOOH(g) → HCOOH*", "times": "7", "rev-vdW-DF2": [0.0, 5.1, 5.0, 5.0], "r²SCAN+rVV10": [-0.98, 0.0, 5.1, 5.0, 5.0], "optB88-vdW": [-0.82, 0.0, 5.1, 5.0, 5.0], "RPBE": [-0.17, 0.0, 3.3, 3.2, 3.1]}, {"step": "HCOOH* → HCO* + OH*", "times": "7", "rev-vdW-DF2": [-0.73, 0.28, 8.7, 9.2, 9.5], "r²SCAN+rVV10": [-0.97, 0.15, 10.2, 10.4, 10.5], "optB88-vdW": [-0.7, 0.3, 8.6, 9.1, 9.4], "RPBE": [-0.29, 0.67, 4.6, 5.8, 6.6], "bonds_at_the_saddle": "C–O 1.61 Å", "log10_prefactor": 11.7}, {"step": "HCO* → CO* + H*", "times": "7", "rev-vdW-DF2": [-0.65, 0.51, 9.2, 10.0, 10.6], "r²SCAN+rVV10": [-0.66, 0.45, 9.8, 10.5, 11.0], "optB88-vdW": [-0.65, 0.56, 8.7, 9.6, 10.2], "RPBE": [-0.87, 0.5, 9.4, 10.1, 10.7], "bonds_at_the_saddle": "C–H 1.43 Å", "log10_prefactor": 14.5}, {"step": "OH* → H* + O*", "times": "7", "rev-vdW-DF2": [0.03, 0.86, 5.6, 6.9, 7.8], "r²SCAN+rVV10": [-0.03, 0.95, 4.7, 6.1, 7.2], "optB88-vdW": [0.06, 0.92, 5.0, 6.4, 7.4], "RPBE": [0.17, 0.95, 4.6, 6.1, 7.1], "bonds_at_the_saddle": "O–H 1.44 Å", "log10_prefactor": 14.5}, {"step": "C* + O* → CO*", "times": "7", "rev-vdW-DF2": [-0.24, 1.76, -6.1, -2.8, -0.5], "r²SCAN+rVV10": [-0.05, 1.95, -8.1, -4.5, -2.0], "optB88-vdW": [1.76, -6.1, -2.8, -0.5], "RPBE": [-0.64, 1.67, -5.1, -2.0, 0.2], "bonds_at_the_saddle": "C–O 1.87 Å", "log10_prefactor": 12.6}, {"step": "CO* → CO(g)", "times": "14", "values": "as above"}, {"step": "2 H* → H2*, with no saddle by assumption", "times": "7", "values": "as above"}, {"step": "H2* → H2(g)", "times": "7", "values": "as above"}]}]}, "competing_reactions": {"fastest_steps_of_each_reactant_and_ligand": {"Rh(C2H4)2(acac)*": [{"step": "Rh(C2H4)2(acac)* → Rh(C2H4)(acac)* + C2H4*", "values": "as above"}, {"step": "Rh(C2H4)2(acac)* → Rh(CH3C(O)CHC(CH2)O)(C2H4)2* + H*", "rev-vdW-DF2": [-0.5, 0.56, 8.1, 8.9, 9.5], "r²SCAN+rVV10": [-0.6, 0.5, 8.8, 9.4, 9.9], "optB88-vdW": [-0.47, 0.63, 7.3, 8.3, 8.9], "RPBE": [-0.35, 0.7, 6.7, 7.7, 8.5], "bonds_at_the_saddle": "C–H 1.49 Å", "log10_prefactor": 13.8}, {"step": "Rh(C2H4)2(acac)* → Rh(C2H4)2* + acac*", "note": "Its top is the highest of several saddles.", "rev-vdW-DF2": [-0.73, 5.9, 7.3, 8.3], "r²SCAN+rVV10": [-0.75, 0.91, 4.6, 6.3, 7.4], "optB88-vdW": [-0.7, 0.76, 6.3, 7.6, 8.6], "RPBE": [-0.92, 0.54, 8.6, 9.5, 10.2], "bonds_at_the_saddle": "Rh–O 3.25 Å", "log10_prefactor": 14.3}, {"step": "Rh(C2H4)2(acac)* → Rh(C2H4)2(acac)(g)", "rev-vdW-DF2": [3.04, 3.04, -12.9, -7.2, -3.1], "r²SCAN+rVV10": [3.74, 3.74, -20.3, -13.3, -8.4], "optB88-vdW": [2.97, 2.97, -12.1, -6.5, -2.6], "RPBE": [0.08, 0.08, 13.0, 13.1, 13.1], "log10_prefactor": 19.6}], "HCOOH*": [{"step": "acac* + HCOOH* → Hacac* + HCOO*", "rev-vdW-DF2": [-0.71, 0.0, 13.0, 13.1, 13.1], "r²SCAN+rVV10": [-0.8, 0.0, 13.0, 13.1, 13.1], "optB88-vdW": [-0.71, 0.0, 13.0, 13.1, 13.1], "RPBE": [-0.49, 0.02, 12.5, 12.4, 12.3], "bonds_at_the_saddle": "O–H 1.21 Å, O–H 1.22 Å", "log10_prefactor": 13.1}, {"step": "HCOOH* → HCOO* + H*", "rev-vdW-DF2": [-0.68, 0.4, 10.5, 11.0, 11.3], "r²SCAN+rVV10": [-0.82, 0.41, 10.4, 10.9, 11.2], "optB88-vdW": [-0.69, 0.41, 10.5, 10.9, 11.2], "RPBE": [-0.5, 0.46, 9.8, 10.4, 10.8], "bonds_at_the_saddle": "O–H 1.48 Å", "log10_prefactor": 14.5}, {"step": "HCOOH* → COOH* + H*", "rev-vdW-DF2": [-0.78, 0.22, 10.2, 10.4, 10.6], "r²SCAN+rVV10": [-1.0, 0.07, 11.8, 11.7, 11.7], "optB88-vdW": [-0.67, 0.32, 9.2, 9.6, 9.9], "RPBE": [-0.4, 0.56, 6.6, 7.4, 8.0], "bonds_at_the_saddle": "C–H 1.32 Å", "log10_prefactor": 12.4}, {"step": "HCOOH* → HCOOH(g)", "rev-vdW-DF2": [8.2, 9.5, 10.4], "r²SCAN+rVV10": [0.98, 0.98, 6.1, 7.8, 9.0], "optB88-vdW": [0.82, 0.82, 7.8, 9.2, 10.1], "RPBE": [0.17, 0.17, 13.0, 13.1, 13.1], "log10_prefactor": 16.4}], "C2H4*": [{"step": "C2H4* → CH2CH* + H*", "values": "as above"}, {"step": "C2H4* → C2H4(g)", "rev-vdW-DF2": [1.43, 1.43, 1.3, 3.9, 5.6], "r²SCAN+rVV10": [1.67, 1.67, -1.2, 1.8, 3.9], "optB88-vdW": [1.4, 1.4, 1.7, 4.2, 5.9], "RPBE": [0.66, 0.66, 9.5, 10.6, 11.4], "log10_prefactor": 16.5}, {"step": "C2H4* → 2 CH2*", "rev-vdW-DF2": [0.19, 1.16, 1.0, 3.0, 4.4], "r²SCAN+rVV10": [-0.02, 1.15, 1.1, 3.1, 4.5], "optB88-vdW": [0.45, 1.23, 0.2, 2.4, 3.9], "RPBE": [0.47, 1.29, -0.3, 1.9, 3.5], "bonds_at_the_saddle": "C–C 2.04 Å", "log10_prefactor": 13.2}], "acac*": [{"step": "acac* + HCOOH* → Hacac* + HCOO*", "values": "as above"}, {"step": "acac* → CH3C(O)CHC(CH2)O* + H*", "values": "as above"}]}, "the_precursor_alone": {"about": "One dose and purge of the precursor on the clean face at 400 °C, in rev-vdW-DF2's simulation.", "gases_given_off_less_taken_up_per_nm2": {"H2(g)": 9.6, "CO(g)": 2.9, "Rh(C2H4)2(acac)(g)": -1.4, "C2H4(g)": 0.54}, "left_on_each_nm2": {"C*": 8.9}, "one_of_its_routes": "Rh(C2H4)2(acac)(g) → Rh(s) + 2 C2H4(g) + 2 CO(g) + 7/2 H2(g) + 3 C*", "steps": [{"step": "Rh(C2H4)2(acac)(g) → Rh(C2H4)2(acac)*", "values": "as above"}, {"step": "Rh(C2H4)2(acac)* → Rh(C2H4)(acac)* + C2H4*", "values": "as above"}, {"step": "Rh(C2H4)(acac)* → Rh(C2H4)* + acac*", "values": "as above"}, {"step": "acac* → CH3C(O)CHC(CH2)O* + H*", "values": "as above"}, {"step": "CH3C(O)CHC(CH2)O* → CH2C(O)CHC(CH2)O* + H*", "values": "as above"}, {"step": "CH2C(O)CHC(CH2)O* → CH2C(O)CHC(CH)O* + H*", "values": "as above"}, {"step": "CH2C(O)CHC(CH)O* → CH2C(O)CHC(C)O* + H*", "values": "as above"}, {"step": "CH2C(O)CHC(C)O* → CH2C(O)CHCO* + C*", "values": "as above"}, {"step": "CH2C(O)CHCO* → CHC(O)CHCO* + H*", "values": "as above"}, {"step": "CHC(O)CHCO* → CC(O)CHCO* + H*", "values": "as above"}, {"step": "CC(O)CHCO* → OCCHCO* + C*", "values": "as above"}, {"step": "OCCHCO* → CHCO* + CO*", "values": "as above"}, {"step": "Rh(C2H4)* → Rh* + C2H4*", "values": "as above"}, {"step": "CHCO* → CO* + CH*", "values": "as above"}, {"step": "C2H4* → C2H4(g)", "times": "2", "values": "as above"}, {"step": "CO* → CO(g)", "times": "2", "values": "as above"}, {"step": "CH* → C* + H*", "values": "as above"}, {"step": "2 H* → H2*, with no saddle by assumption", "times": "7/2", "values": "as above"}, {"step": "H2* → H2(g)", "times": "7/2", "values": "as above"}, {"step": "Rh* → Rh(s)", "values": "as above"}]}, "by_thermodynamics": {"about": "Each reactant's most favourable overall reaction by itself or with the film, whatever its rate, among the calculated solids and this network's gases, by rev-vdW-DF2's free energy at 300 °C.", "Rh(C2H4)2(acac)": {"reaction": "Rh(C2H4)2(acac)(g) → Rh(s) + 17/4 C(s) + CO2(g) + 15/4 CH4(g)", "electronic energy, and free energy at 200, 300 and 400 °C with each gas at 1 bar, in eV": {"rev-vdW-DF2": [-3.92, -6.36, -6.82, -7.26], "r²SCAN+rVV10": [-3.89, -6.33, -6.79, -7.23], "optB88-vdW": [-3.87, -6.32, -6.78, -7.22], "RPBE": [-3.81, -6.25, -6.71, -7.15]}, "agreement": "The functionals agree on the sign at 300 °C, where they differ by up to 0.11 eV, or 2% of its mean size."}, "HCOOH": {"reaction": "HCOOH(g) → 3/4 CO2(g) + 1/4 CH4(g) + 1/2 H2O(g)", "electronic energy, and free energy at 200, 300 and 400 °C with each gas at 1 bar, in eV": {"rev-vdW-DF2": [-0.48, -0.78, -0.84, -0.9], "r²SCAN+rVV10": [-0.51, -0.81, -0.87, -0.93], "optB88-vdW": [-0.5, -0.8, -0.86, -0.92], "RPBE": [-0.62, -0.92, -0.98, -1.04]}, "agreement": "The functionals agree on the sign at 300 °C, where they differ by up to 0.14 eV, or 16% of its mean size."}}, "decomposition_in_the_gas": {"method": "Single points in Gaussian bases in our DFT code, on PBE0-D3(BJ) structures, for the single steps that a search with the learned potential OrbMol-v2 found likeliest. Saddles have transition-state theory's rates, and bonds that break without one a ceiling, from rejoining at every collision. The rates are for 10 Pa of the vapour in 100 Pa of N2, and are forward ones alone, so less is lost where the products rejoin. Surfaces, chains and routes of several steps aren't counted, and can be far faster. Against 5 measured rates of silanes' and aluminium alkyls' eliminations at high pressure, the rates were off by a mean factor of 18.1 in ωB97M-V, 19.8 in PBE0-D3(BJ) and 86.0 in r²SCAN-D4. As free-energy barriers, in ωB97M-V, 8 differences between them of over 0.2 eV (0.68 on average) were 29% off, and 100% had the right sign. So ωB97M-V missed our pass mark (tenfold, with differences under 50% off and 85% right in sign). No transition metal's rate was checked, nor the slowing at low pressure. These rates aren't in the simulation.", "Rh(C2H4)2(acac)": {"fastest_at_400_°C": "Rh(C2H4)2(acac) → Rh(C2H4)(acac) + C2H4", "log10 of a ceiling on the calculated channels' forward rate per second at 200, 300 and 400 °C": {"ωB97M-V": [1.4, 4.4, 6.1], "PBE0-D3(BJ)": [0.0, 3.3, 5.5], "r²SCAN-D4": [-1.6, 2.0, 4.5], "ωB97M(2)": [-1.4, 2.2, 4.6], "CCSD(T)": [-1.0, 2.5, 4.9]}}, "HCOOH": {"fastest_at_400_°C": "HCOOH → H2O + CO", "log10 of the calculated channels' forward rate per second at 200, 300 and 400 °C": {"ωB97M-V": [-18.4, -13.1, -9.4], "PBE0-D3(BJ)": [-18.0, -12.8, -9.1], "r²SCAN-D4": [-16.7, -11.7, -8.2], "ωB97M(2)": [-18.3, -13.0, -9.3], "CCSD(T)": [-18.4, -13.1, -9.3]}}}}, "simulated_growth": {"about": "Simulated every 25 °C. Growth is the metal's atoms a nm² in the last cycle, and counts from 0.15. It's unlimited, as in chemical vapour deposition, if it's over 30 or if a dose of the precursor by itself still deposits over a quarter as much after 200 to 1,900 s of it, on the shared steps, which lack any traps or routes that this cycle's add. That deposit may then still be changing, by tenfold or more. What one reactant deposits otherwise is named at about that share, and etching is a net loss of the metal. Such rates assume an endless supply of gas. Self-limited growth needn't be saturated, since the cycle may clear the residues that stop a reactant by itself. A window is where growth is self-limited, the metal's share of the deposit is within 9 at.% of the film's, the precursor doesn't go on depositing with its residues, and no foreign solid is named. One is named only if it's favoured at the end of every dose (in unlimited growth, of the precursor's), among the elements and the incomplete set of compounds, nearly all binary, that were calculated. The face also has to hold over one atom a nm² of each of its foreign elements, even if only in whole ligands, so a solid may be favoured within a window too. Of several, the one that gains most for each of its atoms is named, though another may be more stable. Where the cycles swing, and no solid passes that test in all of them, one that passes it in over half of them is named. All four functionals put every checked deposition from a halide, a carbonyl or RuO4 too far uphill, by about half of its enthalpy's mean size, so a lack of growth, or etching, may be false even where they agree.", "doubt": "The precursor's carbon has no sink in the model's main runs, so any that stays shuts the face, and limits the growth by assumption. A lack of deposition by the precursor alone, or a window's upper end, is therefore no sign that it's stable. In the other limit, if its carbon can also become graphite with no barrier, which may be too easy, the precursor alone first goes on depositing at 175 °C in rev-vdW-DF2. Only bare C atoms and chains become graphite, so any other fragments can jam the face, and delay that by over 100 K. At 300 °C in optB88-vdW the cycles don't settle, but swing, and their mean is given. Such swings need the model's uniform layer, and may not be real. Whether rev-vdW-DF2 has a window rests on which adsorbates are assumed to crowd each other.", "rev-vdW-DF2": {"outcomes": {"50 to 325 °C": "no growth of Rh, with solid C favoured", "350 to 375 °C": "self-limited growth, with solid C favoured", "400 to 650 °C": "self-limited growth"}, "°C": [100, 150, 200, 250, 300, 350, 400], "Rh in a cycle": [0, 0, 0, 0, 0.034, 0.25, 1.1], "Rh from the precursor alone, with no sink for its carbon": [0, 0, 0, 0, 0, 0, 0], "Rh from the precursor alone, if its residues can form solids, and its carbon graphite, with no barrier": [0.0074, 0.067, 3.6, 60, 470, 2500, 12000], "C left in broken ligands by its first dose": [15, 15, 12, 10, 9.5, 9.2, 8.9], "at_325_°C_where_the_cycles_give_no_growth": {"left_on_each_nm2": {"C*": 6.5}, "most_limiting_step": "C* + O* → CO*, in the dose and purge of HCOOH. Its barrier on the bare face is 1.76 eV. Made ten times faster both ways, it raises the growth a few cycles later from 0.088 to 0.38, the most of 38 tried that pile up no residue. Over the last 20 of 200 more cycles the mean growth is 0.38 with that haste, and 0.088 without."}}, "r²SCAN+rVV10": {"outcomes": {"50 to 325 °C": "no growth of Rh, with solid C favoured", "350 to 425 °C": "self-limited growth, with solid C favoured", "450 to 650 °C": "self-limited growth"}, "°C": [100, 150, 200, 250, 300, 350, 400], "Rh in a cycle": [0, 0, 0, 0, 0.023, 0.19, 0.8], "Rh from the precursor alone, with no sink for its carbon": [0, 0, 0, 0, 0, 0, 0], "Rh from the precursor alone, if its residues can form solids, and its carbon graphite, with no barrier": [0, 0.011, 0.34, 6.9, 88, 840, 4500], "C left in broken ligands by its first dose": [15, 15, 15, 12, 10, 9.4, 9.0], "at_325_°C_where_the_cycles_give_no_growth": {"left_on_each_nm2": {"C*": 6.6, "O*": 1.6}, "most_limiting_step": "C* + O* → CO*, in the dose and purge of HCOOH. Its barrier on the bare face is 1.95 eV. Made ten times faster both ways, it raises the growth a few cycles later from 0.074 to 0.29, the most of 32 tried that pile up no residue. Over the last 20 of 200 more cycles the mean growth is 0.29 with that haste, and 0.073 without."}}, "optB88-vdW": {"outcomes": {"50 to 300 °C": "no growth of Rh, with solid C favoured", "325 to 350 °C": "self-limited growth, with solid C favoured", "375 to 650 °C": "self-limited growth"}, "°C": [100, 150, 200, 250, 300, 350, 400], "Rh in a cycle": [0, 0, 0, 0, 0.097, 0.87, 1.5], "Rh from the precursor alone, with no sink for its carbon": [0, 0, 0, 0, 0, 0, 0], "Rh from the precursor alone, if its residues can form solids, and its carbon graphite, with no barrier": [0.0072, 0.27, 6.8, 160, 1400, 8300, 35000], "where_the_layer_swings_from_cycle_to_cycle_so_that_the_last_ones'_mean_is_given": "300 to 325 °C", "C left in broken ligands by its first dose": [15, 15, 12, 11, 10, 9.4, 9.0], "at_300_°C_where_the_cycles_give_no_growth": {"left_on_each_nm2": {"C*": 6.6, "O*": 0.087}}}, "RPBE": {"outcomes": {"50 to 650 °C": "no growth of Rh"}, "°C": [100, 150, 200, 250, 300, 350, 400], "Rh in a cycle": [0, 0, 0, 0, 0, 0.011, 0.013], "Rh from the precursor alone, with no sink for its carbon": [0, 0, 0, 0, 0, 0, 0], "Rh from the precursor alone, if its residues can form solids, and its carbon graphite, with no barrier": [0, 0, 0, 0, 0, 0, 0], "C left in broken ligands by its first dose": [0.1, 0.082, 0.064, 0.041, 0.039, 0.039, 0.039], "at_400_°C_where_the_cycles_give_no_growth": {"left_on_each_nm2": {"O*": 0.73}, "most_limiting_step": "Rh(C2H4)2(acac)* → Rh(C2H4)(acac)* + C2H4*, in the dose and purge of Rh(C2H4)2(acac). Its barrier on the bare face is 0.14 eV. Made ten times faster both ways, it raises the growth a few cycles later from 0.013 to 0.068, the most of 31 tried that pile up no residue. Over the last 20 of 200 more cycles the mean growth is 0.068 with that haste, and 0.013 without."}}, "rev-vdW-DF2, if every adsorbate crowds every other": {"50 to 400 °C": "no growth of Rh, with solid C favoured", "425 to 475 °C": "self-limited growth, with solid C favoured", "500 to 650 °C": "self-limited growth"}}, "one_simulated_cycle": {"about": "Cycle 8 of rev-vdW-DF2's simulation at 400 °C, on each nm². Only the largest amounts are given.", "doses": [{"dose": "Rh(C2H4)2(acac)", "gases_given_off_less_taken_up": {"H2(g)": 7.3, "CO(g)": 2.2, "Rh(C2H4)2(acac)(g)": -1.1, "C2H4(g)": 0.4}, "left_after_its_purge": {"C*": 8.5}}, {"dose": "HCOOH", "gases_given_off_less_taken_up": {"HCOOH(g)": -610000, "H2(g)": 600000, "CO2(g)": 600000, "CO(g)": 11000, "H2O(g)": 11000}, "left_after_its_purge": {"C*": 1.7}}]}, "simulated_window_up_to_400_°C": {"rev-vdW-DF2": "400 °C", "r²SCAN+rVV10": "none", "optB88-vdW": "375 to 400 °C", "RPBE": "none", "agreement": "The functionals disagree on whether there is one.", "rev-vdW-DF2, if every adsorbate crowds every other": "none", "what the precursor's own deposition leaves of each window if its carbon can also become graphite with no barrier": {"rev-vdW-DF2": "none", "optB88-vdW": "none"}, "caveat": "Within rev-vdW-DF2's window, a long dose of the precursor by itself favours solid C. It might go on decomposing on that solid, which the model can't show, so a real window may end far lower.", "solids_within_a_cycle": "At 400 °C rev-vdW-DF2 favours solid C after Rh(C2H4)2(acac), by 0.67 eV an atom. The model keeps such atoms on top, for another dose to remove, so a real film may be less pure, or that solid.", "self-limited growth, without the window's other conditions": {"rev-vdW-DF2": "350 to 400 °C", "r²SCAN+rVV10": "350 to 400 °C", "optB88-vdW": "325 to 400 °C", "RPBE": "none"}}}